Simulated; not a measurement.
{"formula": "CoW2Cl10", "space_group": "Cc", "property": "effective masses", "method": {"name": "r²SCAN+U+rVV10 without spin–orbit coupling or phonons, as the bare bands' conductivity masses, averaged over each edge's carriers at 300 K", "program": "The DFT code and BoltzTraP2 26.3.1"}, "notes": ["The layers lie in the ab plane.", "A carrier's mass is the harmonic mean over directions.", "The distance to the next band is the least at one k-point, among the states within 0.1 eV of the edge.", "A density-of-states mass is that of one band with both spins which would hold as many carriers.", "Spin–orbit coupling on its heavy atoms can change the masses markedly.", "The moments are held in their order, which a real crystal may have lost at 300 K. Another order, even of nearly the same energy, can halve or double a heavy mass.", "Values are capped at 50 mₑ. A heavier mass is only rough, and the interpolation's noise can make it far too light.", "These masses can depend strongly on the U, and with the same U two codes differed by a quarter in one of our tests. Real carriers in such a crystal may hop as small polarons, which are left out.", "Coordinates of k are in the reciprocal axes of the conventional cell.", "The remaining notes are on the crystal's structure and ground state.", "The magnetic orders were compared without spin–orbit coupling, which is strong on W, and can change which is lowest.", "r²SCAN+U+rVV10 can choose the wrong magnetic order, or give one to a crystal that really has none.", "With a U, an order of the d orbitals can distort a crystal far more than it really does."], "caution": "Some of these results are doubtful; see the notes after them.", "values": {"electron_mass_mₑ": 3.0, "electron_masses_by_direction_mₑ": {"at 27° from the normal to the bc plane": 1.4, "at 2° from [10−1]": 3.5, "along b": "over 50"}, "electron_mass_within_layers_mₑ": 3.7, "electron_density_of_states_mass_mₑ": 2.9, "effective_density_of_conduction_states_at_300_K_per_cm3": 1.2e+20, "conduction_bottom_at": "Γ", "distance_to_the_next_conduction_band_of_its_spin_eV": 0.02, "distance_to_the_conduction_bottom_of_the_other_spin_eV": 0.73, "hole_mass_mₑ": 7.6, "hole_masses_by_direction_mₑ": {"at 3° from the normal to the bc plane": 3.1, "at 3° from c": 16, "along b": "over 50"}, "hole_mass_within_layers_mₑ": 6.1, "hole_density_of_states_mass_mₑ": 6.2, "effective_density_of_valence_states_at_300_K_per_cm3": 3.9e+20, "valence_top_at": "near k = (0.54, 0.04, −0.07)", "distance_to_the_next_valence_band_of_its_spin_eV": 0.0, "distance_to_the_valence_top_of_the_other_spin_eV": 0.91}, "structure": {"cell": {"a": 6.169, "b": 17.815, "c": 11.764, "beta": 101.45}, "sites": [["Co", "4a", 0, 0.0404, 0], ["W", "4a", 0.0034, 0.2452, 0.0012], ["W", "4a", 0.0045, 0.4516, 0.0019], ["Cl", "4a", 0.1123, 0.1524, 0.8833], ["Cl", "4a", 0.1165, 0.3452, 0.8838], ["Cl", "4a", 0.1359, 0.0466, 0.3784], ["Cl", "4a", 0.1365, 0.4533, 0.3837], ["Cl", "4a", 0.1605, 0.2486, 0.388], ["Cl", "4a", 0.3468, 0.2506, 0.1142], ["Cl", "4a", 0.3669, 0.045, 0.1197], ["Cl", "4a", 0.3739, 0.4533, 0.1253], ["Cl", "4a", 0.3921, 0.1549, 0.6192], ["Cl", "4a", 0.3931, 0.3473, 0.619]], "relaxed_in": "r²SCAN+U+rVV10 (U = 2.3 eV on Co and 3 eV on W)", "starting_structure": "a calculated one from the Materials Project"}, "ground_state": {"method": "r²SCAN+U+rVV10", "program": "dft", "energy_above_hull_meV_per_atom": 18, "magnetic_order": "ferrimagnetic", "kind_of_order_is_decided_in_this_method": false}, "notes_on_the_results": {"notes": ["Electrons, whose edge lies at Γ: 1.44 mₑ at 27° from the normal to the bc plane, 3.50 at 2° from [10−1] and 240 along b, with a harmonic mean of 3.05. Within the layers the mass runs from 1.86 mₑ along a to 240 along b, with a harmonic mean of 3.69, or 3.59 with the heavier counted as 50. Their density-of-states mass, that of one band with both spins which would hold as many carriers as all their valleys do, is 2.90 mₑ. At the edge's own wavevector, the next band of its spin lies 0.19 eV higher. Among the states within 0.1 eV of the edge, that vertical distance falls to about 0.02 eV. The other spin's edge lies about 0.73 eV higher.", "Holes, whose edge lies at a point near k = (0.54, 0.04, −0.07): 3.13 mₑ at 3° from the normal to the bc plane, 16.3 at 3° from c and 66 along b, with a harmonic mean of 7.57. Within the layers the mass runs from 3.18 mₑ along a to 66 along b, with a harmonic mean of 6.06, or 5.98 with the heavier counted as 50. Their density-of-states mass, that of one band with both spins which would hold as many carriers as all their valleys do, is 6.22 mₑ. At the edge's own wavevector, the next band of its spin lies 0.09 eV lower. Among the states within 0.1 eV of the edge, that vertical distance falls to zero. The other spin's edge lies about 0.91 eV lower.", "The real crystal may be a metal, without these band edges.", "The remaining notes are on the crystal's structure and ground state.", "The crystal's relaxation moved far from the starting structure.", "The crystal's structure is within 0.1 Å of space group C2/c.", "The crystal's relaxation began in space group C2/c with 26 atoms in the primitive cell, and didn't keep that symmetry.", "The magnetic order is undecided, since the lowest states are too close to rank with confidence.", "The gap in r²SCAN+U+rVV10 may be too narrow, but a U on Mo or W can also open a gap in a crystal that is really a metal."], "on_the_method": {"known_error": "We have no test on magnets or on bands as narrow as its electrons' and holes', whose masses depend strongly on the functional and the U, and whose real carriers often hop as small polarons."}}, "run_times": {"this_property": ["r²SCAN+U+rVV10 single point with band energies, 8 runs (26 atoms, 72 k-points, spin-polarised): from 43 s (bands at 1 k-point) to 4.3 min (bands at 160 k-points) on 16 vCPUs (AMD EPYC), summing to 25 min.", "BoltzTraP2, band interpolation and Boltzmann transport (26 atoms, 10 bands, 521 irreducible k-points): 6 s on 4 vCPUs (AMD EPYC).", "Together these used 6.6 vCPU-hours."]}}